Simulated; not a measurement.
{"formula": "LaCuSi", "space_group": "P4/nmm", "property": "band gap", "method": {"name": "HSE06, without phonons or spin–orbit coupling", "program": "dft", "known_error": "In our tests HSE06 closed several narrow gaps, of up to 0.3 eV, and an optical one of 0.75 eV. A zero can also be false where the real crystal has a lower symmetry."}, "values": {"band_gap_eV": 0.0}, "structure": {"origin_choice": 2, "cell": {"a": 4.29, "c": 6.865}, "sites": [["La", "2c", 0.25, 0.25, 0.3066], ["Cu", "2a", 0.75, 0.25, 0], ["Si", "2c", 0.25, 0.25, 0.8058]], "relaxed_in": "r²SCAN", "starting_structure": "a calculated one from the Alexandria database"}, "ground_state": {"method": "r²SCAN", "program": "dft", "energy_above_hull_meV_per_atom": 69, "band_gap_eV": 0.0, "magnetic_order": "none"}, "notes_on_the_results": {"notes": ["The remaining notes are on the crystal's structure and ground state.", "The crystal lies 69 meV per atom above another structure of this formula, a measured one (COD 1542213) in space group P6_3/mmc."]}, "run_times": {"this_property": ["HSE06 single point with band energies (6 atoms, 128 k-points, bands at 9 k-points): 16 s on 16 vCPUs (Intel Xeon)."]}}